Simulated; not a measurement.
{"formula": "CeYO2I2", "space_group": "P4mm", "property": "refractive index and optical absorption", "method": {"name": "r²SCAN+rVV10 by independent particles, moved to HSE06's gap, without excitons, local fields, phonons or spin–orbit coupling", "program": "dft", "known_error": "We have no test on magnets, and in our tests on 54 other crystals with direct gaps over 1.2 eV, it missed the refractive index measured below the gap by 3% on average."}, "notes": ["Spin–orbit coupling, which is left out, splits a partly filled f shell, and may change the gap and this spectrum markedly.", "The onsets share the error of HSE06's gap. We have no test on such magnets, and in our tests on 44 magnetic insulators of 3d metals HSE06 missed the measured gap by 0.7 eV on average.", "The remaining notes are on the crystal's structure and ground state.", "r²SCAN leaves the 4f electron of trivalent Ce at the Fermi level, which can make an insulator a metal. A partly filled 4f shell has several states in r²SCAN, and a calculation can end in one that is up to 0.1 eV per atom above the lowest.", "Beside the open 4f shell of trivalent Ce, Eu or Yb, the gap in r²SCAN+rVV10 usually opens at the 4f levels, and was 4 to 8 times too narrow in our tests on five oxides.", "r²SCAN+rVV10 can choose the wrong magnetic order, or give one to a crystal that really has none."], "caution": "Some of these results are doubtful; see the notes after them.", "structure": {"cell": {"a": 4.011, "c": 9.192}, "sites": [["Ce", "1a", 0, 0, 0], ["Y", "1b", 0.5, 0.5, 0.2459], ["O", "2c", 0.5, 0, 0.132], ["I", "1a", 0, 0, 0.4502], ["I", "1b", 0.5, 0.5, 0.7944]], "relaxed_in": "r²SCAN+rVV10", "starting_structure": "a calculated one from the Open Quantum Materials Database"}, "values": {"refractive_index_at_long_wavelengths": 1.97, "electronic_permittivity": 3.88, "refractive_index_at_589_nm": 2.0, "refractive_index_at_589_nm_by_polarisation": {"across c": 2.03, "along c": 1.94}, "birefringence_at_long_wavelengths": 0.087, "birefringence_at_589_nm": 0.094, "abbe_number": 43, "onset_of_direct_absorption_at_1_per_μm_eV": 3.77, "onset_above_band_gap_eV": 0.24, "onset_of_direct_absorption_at_10_per_μm_eV": 6.4, "direct_absorption_at_589_nm_per_μm": 0, "efficiency_of_an_ideal_solar_cell_0.5_μm_thick_by_direct_absorption_percent": 0.2}, "ground_state": {"method": "r²SCAN+rVV10", "program": "dft", "energy_above_hull_meV_per_atom": 14, "magnetic_order": "antiferromagnetic", "kind_of_order_is_decided_in_this_method": false}, "notes_on_the_results": {"notes": ["Every transition is moved up by 2.76 eV, which makes the least direct gap 3.53 eV, as in HSE06. That is also its band gap.", "The transition across r²SCAN+rVV10's least direct gap is forbidden or nearly so: its Kane energy 2|p|²/m is under 0.01 eV. No transition at that point up to 3.0 eV higher has a mean Kane energy of 1 eV.", "Some polarisation reaches 1 per μm at 3.76 eV, but from 3.83 to 4.33 eV none does, and only at 6.20 eV do they all. By axis, it is first reached at 3.76 eV across c and 6.20 eV along c. In between, the strongest absorption falls back to 0.00 per μm, at 4.04 eV.", "Up to 11 eV, the mean ε₂, smoothed by 0.1 eV, has peaks of 0.87 at 6.5 eV, 5.8 at 8.0 eV and 7.9 at 9.5 eV.", "The shift exceeds the gap that it corrects, so the strength of the absorption near the edge is uncertain. Where that absorption is strong, the index is uncertain too, even at long wavelengths. In a magnet one shift for all transitions is crude, and those within an ion's own shell, which colour many such crystals, are missing. Its magnetic order, with its orbitals, has less symmetry than the given structure, and so adds to any difference between polarisations. Domains, or warmth, would average that part out. Local fields would lower the index and the absorption most for light polarised perpendicular to its layers. In our tests on four layered semiconductors, that index less the one within the layers was 0.2 to 0.6 too high, so a large birefringence may be half the real one, and a small one many times too small or of the wrong sign. If p, d or f levels of I form a band edge, spin–orbit coupling mixes them, which can brighten a weak or forbidden transition, though not one that parity forbids, and can shrink the spread between polarisations. r²SCAN+rVV10 misplaces the f levels of Ce, so the transitions from or to them are unreliable.", "The order of its spins splits polarisations that the given structure makes alike, so the spread of the onsets is unsure, and the birefringence may owe something to that order.", "A weaker band lies below the main absorption, and the onset at 1 per μm may be either's.", "The remaining notes are on the crystal's structure and ground state.", "The magnetic order is undecided, since the lowest states are too close to rank with confidence."]}, "run_times": {"this_property": ["HSE06 single point with band energies (12 atoms, 32 k-points, bands at 2 k-points, spin-polarised): 6.5 min on 16 vCPUs (Intel Xeon).", "r²SCAN+rVV10 single point with independent-particle optics, 2 runs (12 atoms, 128 k-points, spin-polarised): 62 s (1 k-point for the optics, 53 empty bands) and 4.5 min (89 empty bands, k·p interpolation between the k-points) on 16 vCPUs.", "Together these used 3.2 vCPU-hours."]}}